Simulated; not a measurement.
{"formula": "Mn4GeS8", "space_group": "R-3m", "property": "magnetocrystalline anisotropy and orbital moments", "method": {"name": "r²SCAN with spin–orbit coupling, in the projected form, by second variation, summed by tetrahedra, without the spins' canting", "program": "dft", "known_error": "On 20 ferromagnetic metals in our tests, given their measured structures and orders, it had the measured easy direction for 16 and the anisotropy constant within a factor of two for 10, but another order can reverse its sign. r²SCAN has no unique form for spins that can tilt. On 60 random magnets with small cells, in the DFT code but with smearing, older PAW data and coarser k-meshes, the spin–orbit part in its multicollinear form, which we trust less, differed from the projected form's by a median of 21%, and had the other sign for 6."}, "notes": ["The anisotropy is for 0 K, and includes the dipolar energy. We haven't tested the orbital moments against measurements.", "An element's sites are numbered as they come in the structure.", "The remaining notes are on the crystal's structure and ground state.", "Without a U, r²SCAN can turn an insulating sulfide or selenide with moments into a metal, as r²SCAN did GaV₄S₈ in our tests, though most such metals had no gap in HSE06 either.", "r²SCAN can give a metal moments that are too large, or that the real one lacks, and can choose the wrong order."], "caution": "The crystal's structure or ground state is in some doubt; see the notes after the results.", "values": {"anisotropy_constant_MJ_per_m3": -0.09, "anisotropy_energy_meV_per_magnetic_atom": -0.035, "easy_plane_at_right_angles_to": "c", "direction_is_clear_of_the_k_point_error": true, "field_that_turns_it_out_of_the_plane_T": 0.34, "spin_magnetisation_T": 0.66, "orbital_moments_μB": {"spins along c": {"Mn1": 0.006, "Mn2": 0.003}, "spins along a": {"Mn1": 0.006, "Mn2": 0.003}}}, "structure": {"cell": {"a": 6.942, "c": 17.855}, "sites": [["Mn", "3a", 0, 0, 0], ["Mn", "9e", 0.5, 0, 0], ["Ge", "3b", 0, 0, 0.5], ["S", "6c", 0, 0, 0.2615], ["S", "18h", 0.1615, 0.8385, 0.5908]], "relaxed_in": "r²SCAN", "starting_structure": "a calculated one from the Alexandria database"}, "ground_state": {"method": "r²SCAN", "program": "dft", "energy_above_hull_meV_per_atom": 79, "magnetic_order": "ferromagnetic"}, "notes_on_the_results": {"notes": ["Spin–orbit coupling is added to the collinear state by second variation. In r²SCAN the spin moments within atomic spheres are Mn1 4.06, Mn2 3.28, S1 −0.13, S2 −0.08 μB.", "The spins lie in the plane at right angles to c. Along c they cost 0.0349 meV per magnetic atom more, so K = −0.090 MJ/m³, to within about 0.002 from the k-points and how they are summed.", "In meV per magnetic atom, the energy along a less that along c is made of +0.028 from spin–orbit coupling in second variation with smearing, +0.002 from removing the smearing and −0.064 from the dipolar fields between the atoms (without a sample's shape). Half the change in each element's spin–orbit energy is Mn +0.017, Ge +0.003, S +0.008. That splits what two elements cause together equally between them, and would add up to the first part if second order were exact.", "Orbital moments are means over a site's atoms, projected on orthogonalised (Löwdin) atomic orbitals, in second variation, and positive where parallel to the atom's spin.", "As a magnet it has no easy axis, and so no magnetic hardness.", "The dipolar part is summed over the spin density of the run without spin–orbit coupling. It leaves out each atom's field on itself, taking an atom to be all the points that lie nearest to it. With touching spheres as the atoms, it would be −0.063 meV per magnetic atom, in place of −0.064.", "In its projected form, r²SCAN sees the spin density only along the direction that is being tested, so a tilt of the spins away from that direction has no exchange field. Symmetry lets the spins cant when they lie along some of these directions. The projected form leaves out the energy of that canting, which can exceed the whole anisotropy, and reverse its sign.", "The finest k-mesh has 1,568 points. The directions' energies are summed on it by tetrahedra, which have no smearing but converge more slowly with the k-mesh. The density, the spin and orbital moments and the elements' shares have a Gaussian smearing of 0.1 eV. The PAW data and the cutoff, of 528 eV, are the defaults of the DFT code.", "The remaining notes are on the crystal's structure and ground state.", "Another structure of this formula, one built by analogy in space group F222, lies 10 meV per atom below the crystal.", "The Mn ions lie on a symmetry axis and, by a rough count from the net moment, may have their d level partly filled, and no run started from a Jahn–Teller distortion that alternates from ion to ion. So r²SCAN could have missed a gap that needs such a distortion, or an order of the orbitals or charges."]}, "run_times": {"this_property": ["r²SCAN single point (13 atoms, 196 k-points, spin-polarised): 41 s on 4 vCPUs (Intel Xeon).", "NumPy and SciPy, dipolar sum over the spin density: 22 s on 4 vCPUs (Intel Xeon).", "r²SCAN single point with force-theorem magnetic anisotropy, continued from the converged state (13 atoms, 196 k-points, 1,568-point k-mesh for the non-self-consistent bands, spin-polarised): 5.3 min on 4 vCPUs (Intel Xeon).", "Together these used 25 vCPU-minutes."]}}